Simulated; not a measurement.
{"reaction": "TaF4(OEt) → TaF4(OH) + C2H4", "what": "Loss of an alkene from OEt in ethoxotetrafluorotantalum, in the gas", "ligands": {"OEt": "ethoxo", "OH": "hydroxo"}, "about": "Each species is calculated as one uncharged molecule in vacuum, in its lowest form found, whatever its form in a real solid, liquid or vapour. Molecules are chosen to fill series, and some have never been made.", "series": ["Loss of an alkene from X in TaF4X, in the gas", "Loss of an alkene from OEt in Ta(OEt)Z4, in the gas"], "method": {"program": "The DFT code, in Gaussian basis sets, with all electrons and scalar relativity (X2C).", "structures": "Shapes, conformers and spins were searched with the learned potential OrbMol-v2. The lowest few of each spin were then relaxed in PBE0-D3(BJ), which also gave the harmonic vibrations. That used x2c-TZVPPall on C and H, and the energies' basis on other atoms.", "energies": "Single points on those structures, each with a search for lower electronic states, in x2c-TZVPPall (quadruple zeta from K on) with added diffuse functions, and with no counterpoise correction. Open shells are unrestricted, and so is a singlet where that lowers it. Each species has the spin that is lowest in ωB97M-V, which is the main method. ωB97M(2) is a double hybrid.", "CCSD(T)": "On restricted Hartree–Fock orbitals, in x2c-TZVPPall, plus MP2's change on going to x2c-QZVPPall with added diffuse functions. Hf to Hg instead have cc-pwCVTZ-PP and cc-pwCVQZ-PP, with core potentials. The valence is correlated, with any shells just under it, and the rest is frozen. It isn't extrapolated to a complete basis.", "thermal_terms": "An ideal gas at 1 bar, of rigid rotors with PBE0-D3(BJ)'s unscaled harmonic vibrations. The entropy of modes under about 100 cm⁻¹ is damped by Grimme's formula. Only one conformer counts, so entropies and free energies of floppy molecules are rough. All the methods share these terms, and the spin–orbit shift.", "charges_and_bond_orders": "Intrinsic charges and spin populations come from the DFT code's own form of intrinsic atomic orbitals, and bond orders are Wiberg–Mayer indices in similar orbitals.", "spin_orbit_coupling": "Its shift is that of self-consistent two-component PBE0, in a triple-zeta basis with spin–orbit core potentials on heavy atoms. A light degenerate radical has its first-order lowering instead, and a free F, Cl or Br atom has its hydride's shift plus that lowering (an atom's from the DFT code's built-in PBE atom)."}, "check_against_measurements": "This kind of step is unchecked, as the check had no such case. On 16 measured enthalpies of reductive elimination (of H2, CH4, SiH4 or a halogen, mostly from groups 13 and 14), ωB97M-V is off by a mean of 11 kJ/mol (3.7%), and passes the marks that were set beforehand.", "check_of_the_search": "Of 139 random reactions that were searched again, with 2.5 times the effort and other random starts, 0 of 263 species and 2 of 32 saddles came out over 4 kJ/mol lower. The largest fall in a barrier was 41 kJ/mol (13%). The reaction enthalpies moved by a mean of 0.1 kJ/mol (0.04%). That leaves out 1 whose repeat hadn't ended.", "products_less_reactants": {"enthalpy_at_298_K_kJ_per_mol": {"ωB97M-V": 72.2, "PBE0-D3(BJ)": 85.6, "r²SCAN-D4": 78.4, "ωB97M(2)": 77.1, "CCSD(T)": 71.0}, "agreement": "The 5 values agree on its sign. They span 15 kJ/mol, or 20% of ωB97M-V's.", "its_parts_kJ_per_mol": {"ωB97M-V electronic energy": 85.6, "spin–orbit shift": 0.0, "PBE0-D3(BJ) zero-point energy": -15.9, "heating to 298 K": 2.4}, "PBE0-D3(BJ)_entropy_at_298_K_J_per_mol_K": 149, "ωB97M-V_Gibbs_energy_at_1_bar_kJ_per_mol": {"298 K": 28, "500 K": -6, "700 K": -39}, "D3(BJ)_dispersion's_part_of_PBE0's_value_kJ_per_mol": 7.8}, "barrier": {"path": "One step, in the reactant's spin, in which a hydrogen moves from the alkyl group's second carbon to the ligand's donor atom, whose bond to that group breaks. No other mechanism was searched, and one may be faster.", "search": "It's the lowest found in 24 tries with the learned potential OrbMol-v2, refined in PBE0-D3(BJ). Only the potential's own saddle, which lies close by, was followed downhill to both sides.", "check_against_measurements": "This kind of step is unchecked, as the check had no such case. A check on 9 measured activation energies (of β-hydride elimination from alkyls of B, Al and Ga, and of the decay of SiH4, Si2H6 and GeH4) missed its marks, as only 5 gave a saddle in PBE0. With ωB97M-V added for such saddles, 9 of the same cases give one, and ωB97M-V is off by a mean of 10 kJ/mol (6.3%), and most on Si2H6, whose saddle lies under its products. Its changes between like molecules are 83% off, and too few are clear for a verdict.", "from_the_separate_reactants_to_the_saddle_without_tunnelling": {"enthalpy_at_298_K_kJ_per_mol": {"ωB97M-V": 217.1, "PBE0-D3(BJ)": 219.5, "r²SCAN-D4": 207.4, "ωB97M(2)": 213.1, "CCSD(T)": 218.2}, "agreement": "The 5 values agree on its sign. They span 12 kJ/mol, or 6% of ωB97M-V's.", "its_parts_kJ_per_mol": {"ωB97M-V electronic energy": 235.5, "spin–orbit shift": -0.1, "PBE0-D3(BJ) zero-point energy": -18.2, "heating to 298 K": -0.1}, "PBE0-D3(BJ)_entropy_at_298_K_J_per_mol_K": -3, "ωB97M-V_Gibbs_energy_at_1_bar_kJ_per_mol": {"298 K": 218, "500 K": 218, "700 K": 217}, "D3(BJ)_dispersion's_part_of_PBE0's_value_kJ_per_mol": -1.3}, "saddle_in_PBE0-D3(BJ)": {"imaginary_wavenumber_cm⁻¹": 1028, "breaking": [{"bond": "C–H", "length_Å": 1.227, "order": 0.51}, {"bond": "O–C", "length_Å": 2.226, "order": 0.18}], "forming": [{"bond": "O–H", "length_Å": 1.598, "order": 0.14}], "moving_hydrogen's_intrinsic_charge_e": 0.36, "centre's_intrinsic_charge_e": 2.09, "atoms_Å": "Ta 0.000 0.000 0.000; F 0.984 -1.038 -1.228; F -0.435 1.100 1.519; F 0.924 1.507 -0.642; F 0.217 -1.384 1.255; C -3.818 1.573 -0.467; C -3.309 0.793 0.559; O -1.656 -0.043 -0.675; H -4.688 1.234 -1.016; H -2.852 0.984 -0.943; H -3.577 2.629 -0.496; H -2.553 1.167 1.243; H -3.659 -0.220 0.716"}}, "rates": {"method": "Transition-state theory for this one path, with no tunnelling or recrossing. It's capped where the step or its reverse would outrun the collisions of hard spheres 5 Å across. It's the forward rate alone, in the high-pressure limit, so a small molecule at a reactor's pressure can be far slower, and a surface far faster. The rates aren't checked against measurements, and an error of 10 kJ/mol changes one 8-fold at 300 °C. The methods share their entropies, whose error can be tenfold too, and isn't in the spread.", "200 °C": {"log10_of_the_rate_per_s": {"ωB97M-V": -11.1, "PBE0-D3(BJ)": -11.3, "r²SCAN-D4": -10.0, "ωB97M(2)": -10.6, "CCSD(T)": -11.2}, "spread_across_methods_in_powers_of_ten": 1.3, "in_ωB97M-V": {"set_by": "the saddle", "ΔH_kJ_per_mol": 218, "log10_of_the_prefactor_of_exp(−ΔH/RT)_per_s": 13.0}}, "300 °C": {"log10_of_the_rate_per_s": {"ωB97M-V": -6.8, "PBE0-D3(BJ)": -7.0, "r²SCAN-D4": -5.9, "ωB97M(2)": -6.4, "CCSD(T)": -6.9}, "spread_across_methods_in_powers_of_ten": 1.1, "in_ωB97M-V": {"set_by": "the saddle", "ΔH_kJ_per_mol": 218, "log10_of_the_prefactor_of_exp(−ΔH/RT)_per_s": 13.1}}, "400 °C": {"log10_of_the_rate_per_s": {"ωB97M-V": -3.7, "PBE0-D3(BJ)": -3.9, "r²SCAN-D4": -3.0, "ωB97M(2)": -3.4, "CCSD(T)": -3.8}, "spread_across_methods_in_powers_of_ten": 0.9, "in_ωB97M-V": {"set_by": "the saddle", "ΔH_kJ_per_mol": 218, "log10_of_the_prefactor_of_exp(−ΔH/RT)_per_s": 13.2}}}, "species": [{"species": "TaF4(OEt)", "name": "ethoxotetrafluorotantalum", "formula": "C2H5F4OTa", "spin": "singlet", "starts_relaxed": {"by the learned potential": 32, "by DFT, until clearly higher": 4}, "in_PBE0-D3(BJ)": {"bonds_to_the_centre": [{"ligand": "F", "count": 2, "distances_Å": {"Ta–F": 1.881}, "bond_order": 0.78, "relaxed_force_constant_N_per_m": 429, "ligand's_intrinsic_charge_e": -0.49}, {"ligand": "F", "count": 2, "distances_Å": {"Ta–F": 1.859}, "bond_order": 0.81, "relaxed_force_constant_N_per_m": 447, "ligand's_intrinsic_charge_e": -0.47}, {"ligand": "OEt", "count": 1, "distances_Å": {"Ta–O": 1.832}, "bond_order": 1.13, "relaxed_force_constant_N_per_m": 439, "ligand's_intrinsic_charge_e": -0.23}], "angles_degrees": {"F–Ta–F": [88, 89, 128, 172], "F–Ta–O": [92, 96, 116]}, "centre's_charge_e": {"intrinsic": 2.16, "Bader": 3.19}, "dipole_moment_D": 3.86, "highest_filled_level_eV": -9.77, "orbital_gap_eV": 8.01, "zero_point_energy_kJ_per_mol": 208.3, "entropy_at_298_K_J_per_mol_K": 442, "strongest_harmonic_infrared_bands_[cm⁻¹,km/mol]": [[633, 91], [646, 196], [686, 180], [709, 101], [1144, 378]], "atoms_Å": "Ta 0.000 0.000 0.000; F 0.524 -1.174 -1.373; F -0.276 1.207 1.427; F 0.891 1.371 -0.883; F 0.702 -1.192 1.240; C -3.581 1.350 -0.957; C -3.076 0.357 0.056; O -1.798 -0.138 -0.324; H -4.572 1.699 -0.663; H -3.654 0.895 -1.945; H -2.919 2.216 -1.016; H -2.980 0.809 1.047; H -3.738 -0.509 0.131"}}, {"species": "TaF4(OH)", "name": "tetrafluoro(hydroxo)tantalum", "formula": "HF4OTa", "spin": "singlet", "starts_relaxed": {"by the learned potential": 24, "by DFT, until clearly higher": 4}, "in_PBE0-D3(BJ)": {"bonds_to_the_centre": [{"ligand": "F", "count": 2, "distances_Å": {"Ta–F": 1.85}, "bond_order": 0.84, "relaxed_force_constant_N_per_m": 471, "ligand's_intrinsic_charge_e": -0.46}, {"ligand": "F", "count": 1, "distances_Å": {"Ta–F": 1.873}, "bond_order": 0.8, "relaxed_force_constant_N_per_m": 447, "ligand's_intrinsic_charge_e": -0.48}, {"ligand": "F", "count": 1, "distances_Å": {"Ta–F": 1.885}, "bond_order": 0.77, "relaxed_force_constant_N_per_m": 420, "ligand's_intrinsic_charge_e": -0.5}, {"ligand": "OH", "count": 1, "distances_Å": {"Ta–O": 1.867}, "bond_order": 1.06, "relaxed_force_constant_N_per_m": 411, "ligand's_intrinsic_charge_e": -0.31}], "angles_degrees": {"F–Ta–F": [89, 90, 123, 178], "F–Ta–O": [91, 118]}, "centre's_charge_e": {"intrinsic": 2.2, "Bader": 3.21}, "dipole_moment_D": 2.15, "highest_filled_level_eV": -11.15, "orbital_gap_eV": 8.92, "zero_point_energy_kJ_per_mol": 58.2, "entropy_at_298_K_J_per_mol_K": 372, "strongest_harmonic_infrared_bands_[cm⁻¹,km/mol]": [[366, 124], [569, 156], [664, 245], [699, 175], [3908, 227]], "atoms_Å": "Ta 0.000 0.000 0.000; F 1.756 -0.328 -0.482; F -0.582 -1.324 -1.191; F -0.854 -0.869 1.392; F 0.615 1.289 1.230; O -0.945 1.310 -0.937; H -0.976 2.242 -0.713"}}, {"species": "C2H4", "name": "ethylene", "formula": "C2H4", "smiles": "C=C", "spin": "singlet"}], "run_times": ["search over shapes, conformers and spins, with the learned potential OrbMol-v2, 3 runs (6 to 13 atoms): 14 to 58 s each on 4 vCPUs (AMD EPYC, Intel Xeon).", "PBE0-D3(BJ) relaxations and vibrations, in the DFT code (13 atoms): 424 s on 8 vCPUs (AMD EPYC).", "single points in four functionals, with PBE0's charges and bond orders, in the DFT code, 2 runs (13 atoms): 124 to 153 s each on 8 vCPUs (AMD EPYC).", "PBE0-D3(BJ) relaxations and vibrations, in the DFT code, 2 runs (6 to 7 atoms): 10 to 383 s each on 4 vCPUs (AMD EPYC).", "single points in four functionals, with PBE0's charges and bond orders, in the DFT code, 2 runs (6 to 7 atoms): 17 to 84 s each on 4 vCPUs (AMD EPYC).", "PBE0 single points without and with spin–orbit coupling, in the DFT code, 4 runs (6 to 13 atoms): 3 to 18 s each on 4 vCPUs (AMD EPYC).", "CCSD(T) in a triple-zeta basis, and MP2 in a quadruple-zeta one, in the DFT code, 3 runs (7 to 13 atoms): 34 to 400 s each on 16 vCPUs (AMD EPYC, Intel Xeon).", "CCSD(T) in a triple-zeta basis, and MP2 in a quadruple-zeta one, in the DFT code (6 atoms): 5 s on 4 vCPUs (AMD EPYC).", "search for the saddle point, with the learned potential OrbMol-v2 (13 atoms): 190 s on 4 vCPUs (AMD EPYC).", "PBE0-D3(BJ) saddle search and vibrations, in the DFT code (13 atoms): 213 s on 8 vCPUs (Intel Xeon)."]}